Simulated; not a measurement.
{"formula": "AgNpSbS4", "space_group": "Imma", "property": "magnetic ordering temperature, exchange couplings and magnons", "method": {"name": "r²SCAN linear response, with a classical Monte Carlo", "program": "The DFT code and UppASD 6.0.2", "known_error": "Our tests had too few crystals with such spins to give its error."}, "notes": ["The spins are turned slightly, with all the electrons free to relax, and the energy is mapped on E = −Σ J e·e over pairs of unit vectors, so a positive J favours parallel spins.", "The response is on a k-mesh of 54 points, with 292 empty bands and a smearing of 0.05 eV.", "The Curie–Weiss temperature is much rougher than an ordering temperature, and can have the wrong sign where couplings compete.", "With the same couplings, quantum spins S would have mean-field and Curie–Weiss temperatures (S + 1)/S times as large as these classical ones.", "The remaining notes are on the crystal's structure and ground state.", "A partly filled 5f shell has several states in r²SCAN, and a calculation can end in one that is up to 0.1 eV per atom above the lowest, with another gap and another ranking of the magnetic orders.", "The ground state's moments on neptunium are the spins alone, without the orbital moments that spin–orbit coupling brings. The real moments on neptunium, and their order, may be quite different, or they may vanish.", "r²SCAN puts the filled 5f levels of neptunium too high and the empty ones too low, so the real gap may be much wider than r²SCAN's.", "The ground state's band edges weren't searched for again with spin–orbit coupling, so its gap with that may be too wide. The ground state's two gaps alone don't show whether spin–orbit coupling has inverted the bands.", "r²SCAN+rVV10 can choose the wrong magnetic order, or give one to a crystal that really has none."], "caution": "Some of these results are doubtful; see the notes after them.", "structure": {"cell": {"a": 7.749, "b": 8.039, "c": 11.253}, "sites": [["Ag", "4e", 0, 0.25, 0.6293], ["Np", "4a", 0, 0, 0], ["Sb", "4c", 0.25, 0.25, 0.25], ["S", "8h", 0, 0.0084, 0.238], ["S", "8i", 0.2344, 0.25, 0.007]], "relaxed_in": "r²SCAN+rVV10", "starting_structure": "a calculated one from the Alexandria database"}, "values": {"neel_temperature_K": null}, "ground_state": {"method": "r²SCAN+rVV10", "program": "dft", "energy_above_hull_meV_per_atom": 44, "magnetic_order": "antiferromagnetic"}, "notes_on_the_results": {"notes": ["Because of the f moments of Np, none of the figures below is given as a value.", "In this calculation it is an insulator, with a gap of 0.40 eV. That is judged on a k-mesh, between whose points so narrow a gap may close. Its spins are Np 3.00 μB, with what they induce around them. Spin–orbit coupling is left out, and the functional describes the f moments of Np badly, so what follows may be far from the truth.", "The chief couplings in meV, each with the first atom's number of such neighbours and how their spins lie: Np–Np +3.25 (2 at 4.02 Å, parallel), −0.21 (4 at 6.83 Å, opposed), −0.13 (2 at 7.75 Å, parallel), −0.23 (4 at 7.93 Å, opposed), −0.03 (4 at 7.93 Å, opposed), −0.18 (2 at 8.04 Å, parallel).", "All of one atom's couplings add up to: Np +7.97 meV. In such a sum each counts as positive where it favours this order. The model fades them out between 7 and 14 Å, and each sum is of the faded ones, though the chief couplings are given whole. In the model, parallel spins lie 1.9 meV per spin above this order, with the structure held.", "In the model this order is stable against every small turn, so no spiral, canting or other order lies lower.", "In a classical Monte Carlo (UppASD) it orders at 17 K, against 31 K in mean field. The Curie–Weiss temperature is +17 K for these classical spins.", "Magnons, by UppASD's linear spin-wave theory without anisotropy: their band is 10 meV wide, and long waves travel at 1.4 km/s in the fastest direction and 0.71 in the slowest.", "In our tests this response put near neighbours' couplings up to about 4 meV too far in favour of the order that it started from. With couplings as weak as these, that can decide whether the order is stable, and raise its temperature and its magnons' energies and speeds."]}, "run_times": {"this_property": ["r²SCAN single point (28 atoms, 24 k-points, spin-polarised, light settings): 72 s on 16 vCPUs (Intel Xeon).", "r²SCAN single point with exchange couplings (28 atoms, 54 k-points, spin-polarised): 10 min on 32 vCPUs (Intel Xeon).", "UppASD, classical Heisenberg Monte Carlo temperature scan with the model's ground state and spin waves (4 spins and 140 couplings per cell, supercells of some thousands of spins): 16 s on 16 vCPUs (Intel Xeon).", "Together these used 6.0 vCPU-hours."]}}